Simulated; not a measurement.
{"formula": "Zn6Ga5", "space_group": "C2/m", "property": "optical response and colour of a metal", "method": {"name": "r²SCAN", "program": "dft", "known_error": "In our tests on 21 metals, its reflectance near 633 nm missed the measured one by 4 percentage points in the median, but by 19 to 28 in copper, TiN and AuAl₂, and in an earlier test by 38 in VN."}, "notes": ["The spectrum is that of independent particles, without local fields or spin–orbit coupling. The free electrons' damping isn't calculated, but taken as 0.1 eV. The transitions between bands are smeared by 0.1 eV, and their lifetimes, which would smooth peaks and dips, are left out.", "A reflectance is a flat surface's at normal incidence, and the colour is that of its mirror reflection in daylight. They and ε are means over polarisations. The film is free-standing and has that mean ε, and the sunlight is AM1.5G. The sphere is far smaller than the wavelength, and a value for a range is a mean over photon energy.", "The lowest plasmon is taken as the first energy at which ε₁ rises through zero with an ε₂ under 2, or under 5 if that zero is sharp. The strongest peak of energy loss can lie far higher. Over 8 eV ε₁ often grazes zero, so the plasmon can be many eV wide, and another zero could have counted. Its energy hasn't been tested against measurement."], "structure": {"cell": {"a": 6.307, "b": 11.595, "c": 5.111, "beta": 102.88}, "sites": [["Zn", "4i", 0.3249, 0, 0.7652], ["Zn", "8j", 0.1636, 0.3801, 0.7026], ["Ga", "2a", 0, 0, 0], ["Ga", "4g", 0, 0.2452, 0], ["Ga", "4h", 0, 0.1476, 0.5]], "relaxed_in": "r²SCAN", "starting_structure": "a calculated one from the Alexandria database"}, "values": {"unscreened_plasma_energy_of_free_electrons_eV": 7.3, "least_unscreened_plasma_energy_over_polarisations_eV": 6.38, "polarisation_of_plasmon_and_onset": "in the direction in which the crystal conducts best", "lowest_plasmon_eV": 13.1, "interband_onset_eV": null, "reflectance_percent": {"450 nm": 86, "550 nm": 86, "633 nm": 85, "650 nm": 85}, "permittivity_at_633_nm": {"ε1": -45, "ε2": 33}, "interband_ε2": {"0.5 eV": 215, "0.75 eV": 123, "1 eV": 89, "1.25 eV": 76, "1.5 eV": 62, "2 eV": 30, "3 eV": 8.9, "5 eV": 1.8}, "plasmonic_quality_−ε1/ε2_at_633_nm": 1.4, "colour_CIELAB": {"L*": 94, "a*": 0, "b*": -1, "C*": 1}, "sunlight_absorbed_by_an_opaque_piece_percent": 15, "daylight_through_a_10_nm_film_percent": 9, "width_of_hyperbolic_range_eV": 0.0, "absorption_of_a_small_sphere_in_water_um2_per_um3": {"400 to 700 nm": 4.0, "700 to 1350 nm": 1.3}, "mean_interband_ε2_from_800_to_2500_nm": 103}, "ground_state": {"method": "r²SCAN", "program": "dft", "energy_above_hull_meV_per_atom": 101, "magnetic_order": "none"}, "notes_on_the_results": {"notes": ["The free electrons' plasma energy is 7.30 eV (8.5 along c, 6.8 perpendicular to the bc plane and 6.4 along b). The plasmon is given for light polarised in the direction in which the crystal conducts best. With the transitions between bands, the lowest plasmon lies at 13.10 eV, where that polarisation's ε₁ rises through zero and ε₂, with the free electrons' part, is 0.41.", "For light polarised in the direction in which the crystal conducts best, the ε₂ of the transitions between bands is already over 1 at 0.3 eV, the lowest energy that is looked at, so no onset is given. A clear window, in which it stays under 1 just above the plasmon, is looked for only where the plasmon lies under 5 eV.", "At 633 nm, by axis, ε is −53 + 22i at 10° from c, −46 + 35i along b and −35 + 41i nearly perpendicular to the bc plane. Depending on the polarisation, the reflectance runs from 80 to 90%, a contrast of 11 points by the unrounded values.", "The absorption of a small sphere of it in water has no strong, clear peak between 0.5 and 5 eV, but rises to 47 μm² per μm³ by 5 eV. The sphere's plasmon needs ε₁ near −3.5 and a small ε₂."]}, "run_times": {"this_property": ["r²SCAN single point with independent-particle optics (11 atoms, 336 k-points, 126 bands, k·p interpolation between the k-points): 93 s on 16 vCPUs (AMD EPYC)."]}}